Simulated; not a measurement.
{"formula": "LiSH·H2O", "space_group": "C2/m", "property": "refractive index and optical absorption", "method": {"name": "r²SCAN+rVV10 by independent particles, moved to HSE06's gap, without excitons, local fields, phonons or spin–orbit coupling", "program": "dft", "known_error": "In our tests on 54 crystals with direct gaps over 1.2 eV, it missed the refractive index measured below the gap by 3% on average, while Abbe numbers were about a quarter too high, and absorption near the edge was often only half the measured."}, "notes": ["Local fields would lower the index and the absorption most for light polarised perpendicular to its chains.", "The remaining notes are on the crystal's structure and ground state.", "The gap in r²SCAN+rVV10 is typically 20 to 30% too narrow, by our tests."], "structure": {"cell": {"a": 8.798, "b": 9.011, "c": 3.584, "beta": 105.17}, "sites": [["Li", "4g", 0, 0.1658, 0], ["O", "4h", 0, 0.2701, 0.5], ["H", "4i", 0.2757, 0, 0.8305], ["H", "8j", 0.0912, 0.3382, 0.584], ["S", "4i", 0.2306, 0, 0.1617]], "relaxed_in": "r²SCAN+rVV10", "starting_structure": "a calculated one, made by putting other elements into a structure from the Materials Project or the Crystallography Open Database and relaxing it with the learned potential PET-OMat"}, "values": {"refractive_index_at_long_wavelengths": 1.7, "electronic_permittivity": 2.9, "refractive_index_at_589_nm": 1.73, "refractive_index_at_589_nm_by_polarisation": {"along b": 1.71, "at 9° from a": 1.72, "nearly perpendicular to the ab plane": 1.76}, "birefringence_at_long_wavelengths": 0.052, "birefringence_at_589_nm": 0.056, "abbe_number": 34, "onset_of_direct_absorption_at_1_per_μm_eV": 5.57, "onset_above_band_gap_eV": 0.08, "onset_of_direct_absorption_at_10_per_μm_eV": 6.17, "direct_absorption_at_589_nm_per_μm": 0, "efficiency_of_an_ideal_solar_cell_0.5_μm_thick_by_direct_absorption_percent": 0.0}, "ground_state": {"method": "r²SCAN+rVV10", "program": "dft", "energy_above_hull_meV_per_atom": 0, "magnetic_order": "none"}, "notes_on_the_results": {"notes": ["Every transition is moved up by 0.78 eV, which makes the least direct gap 5.52 eV, as in HSE06. The band gap in HSE06 is 5.50 eV, and without phonons nothing is absorbed between the two.", "The transition across r²SCAN+rVV10's least direct gap, at Γ, is allowed: its Kane energy 2|p|²/m is 2.45 eV, as a mean over polarisations.", "Some polarisation reaches 1 per μm at 5.53 eV, and at 6.00 eV all of them do, a spread of 0.47 eV. The first polarisation lies at 52° from c and the last at 34° from a, 87° apart.", "Up to 13 eV, the mean ε₂, smoothed by 0.1 eV, has peaks of 4.1 at 7.4 eV, 5.0 at 8.8 eV and 3.7 at 10.2 eV.", "The onsets share the error of HSE06's gap. In our tests on crystals other than halides to which it gave 4 to 6 eV, HSE06 missed 14 measured band gaps by 0.4 eV on average, nearly always too narrow, and 28 edges of absorption by as much, either way."]}, "run_times": {"this_property": ["HSE06 single point with band energies (12 atoms, 36 k-points, bands at 4 k-points): 4 s on 16 vCPUs (AMD EPYC).", "r²SCAN+rVV10 single point with independent-particle optics (12 atoms, 120 k-points, 51 bands, k·p interpolation between the k-points): 21 s on 4 vCPUs (Intel Xeon).", "r²SCAN+rVV10 single point with independent-particle optics (12 atoms, 120 k-points, 1 k-point for the optics, 22 empty bands): 18 s on 4 vCPUs (Intel Xeon).", "Together these used 3.7 vCPU-minutes."]}}